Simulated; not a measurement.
{"formula": "YAl3N4", "space_group": "Cm", "property": "a dopant's or impurity's charge states, levels and formation energy", "of": {"defect": "interstitial Si"}, "series": ["Guests between the atoms in YAl3N4 (Cm)", "Si between the atoms in different crystals"], "results": {"r²SCAN": {"method": {"name": "r²SCAN supercell at one k-point, searched from several starting structures in PBEsol, corrected for its size, and set against HSE06's band edges", "program": "VASP 6.6.1 for the supercells and the alignment of the band edges, and our DFT code for the host's permittivities, gap in HSE06 and competing phases, with our own scripts for the search, the relaxations and the size correction", "known_error": "As it's run here, against 10 measured levels of interstitials (all in Si or Ge), this method was 0.08 eV off on average, or 7% of the gap (18% at worst), where guessing mid-gap is 27% off. Any that it didn't find in the gap (2) count as at its edge. That passed our mark. The tests of the method as it's run here weren't blind: the calculation, and our rules for which values count, were refined after results on those cases had been seen, though nothing was fitted to them. Formation energies were checked only for 8 interstitial 3d metals in Si, and were 0.43 eV (16%) from measured ones on average, and mostly too low.", "formation_energies": "They are VASP's, and aren't shifted to our DFT code's, since no repeat in that code gave one. Only one of the host's elements is set by our DFT code's formation energy of the host. VASP's PAW files here are lighter, and on 247 binary compounds such files' formation energies differed from our DFT code's by 2% on average, but by up to 0.6 eV an ion in oxides."}, "values": {"stable_charges": null, "transition_levels": null, "formation_energy_with_fermi_level_at_valence_band_top_eV": null, "formation_energy_with_fermi_level_in_mid_gap_eV": null}}, "HSE06": {"method": {"name": "HSE06 supercell at one k-point, with the atoms relaxed from where r²SCAN left them after a search in PBEsol, and corrected for its size", "program": "Our DFT code, after the semilocal runs in VASP 6.6.1, with our own scripts for the search, the relaxations and the size correction", "known_error": "As it's run here, against 9 measured levels of interstitials (all in Si or Ge), this method was 0.13 eV off on average, or 12% of the gap (28% at worst), where guessing mid-gap is 26% off. Any that it didn't find in the gap (2) count as at its edge. That missed our pass mark, since it lacked over a fifth of the levels. It gave no value for 1 more. The tests of the method as it's run here weren't blind: the calculation, and our rules for which values count, were refined after results on those cases had been seen, though nothing was fitted to them."}, "values": {"stable_charges": null, "transition_levels": null}}, "DD-RSH-CAM": {"method": {"name": "DD-RSH-CAM supercell at one k-point, with the atoms relaxed from where r²SCAN left them after a search in PBEsol, and corrected for its size", "program": "Our DFT code, after the semilocal runs in VASP 6.6.1, with our own scripts for the search, the relaxations and the size correction", "known_error": "As it's run here, against 9 measured levels of interstitials (all in Si or Ge), this method was 0.23 eV off on average, or 20% of the gap (54% at worst), and mostly too high, where guessing mid-gap is 26% off. Any that it didn't find in the gap (2) count as at its edge. That missed our pass mark, since it lacked over a fifth of the levels. It gave no value for 1 more. The tests of the method as it's run here weren't blind: the calculation, and our rules for which values count, were refined after results on those cases had been seen, though nothing was fitted to them."}, "values": {"stable_charges": null, "transition_levels": null}}}, "explaining_quantities": {"about": "These are for the first supercell, and the charges that came out stable, except those whose energy is only an estimate. Each functional relaxes from the last one's structure, and stops once it's predicted to gain under 8 meV more (16 in r²SCAN, after its first step), so distances may be a few hundredths of an Å off its own minimum, or still the last one's. One k-point can split bonds that should be equal, by as much as 6% for a soft centre in a narrow gap, and so a splitting of that size doesn't show a real distortion. A guest's move off its site may be false too. Orbitals are Kohn–Sham ones at the supercell's one k-point, which misses the band edges, and count from that functional's own valence-band top with no correction for the cell's charge, so they aren't transition levels. The nearest atoms needn't all be bonded.", "host_band_edges_on_r²SCAN's_structure_with_the_mean_potentials_aligned": {"r²SCAN": {"valence_band_top_eV": 0.0, "conduction_band_bottom_eV": 2.99}, "HSE06": {"valence_band_top_eV": -0.67, "conduction_band_bottom_eV": 3.04}}, "r²SCAN": {"moments_and_shares": "within VASP's atomic spheres", "by_charge": {"+4": {"is_settled": false, "nearest_atoms_Å": {"N": [1.71, 1.75, 1.83]}, "largest_move_of_a_host_atom_Å": 2.14, "the_cell's_moment_μB": 0, "highest_filled_orbital": {"eV": -0.07, "percent_on_the_guest": 0}, "lowest_empty_orbital": {"eV": 3.21, "percent_on_the_guest": 1}}, "+3": {"is_settled": false, "nearest_atoms_Å": {"N": [1.69, 1.69, 1.76, 1.83]}, "largest_move_of_a_host_atom_Å": 2.04, "the_cell's_moment_μB": 1, "moment_on_the_guest_μB": 0.01, "highest_filled_orbital": {"eV": 2.39, "percent_on_the_guest": 1}, "lowest_empty_orbital": {"eV": 3.32, "percent_on_the_guest": 1}}, "-1": {"is_settled": false, "nearest_atoms_Å": {"N": [1.76], "Al": [2.38, 2.77]}, "largest_move_of_a_host_atom_Å": 1.12, "the_cell's_moment_μB": 1, "moment_on_the_guest_μB": 0.18, "highest_filled_orbital": {"eV": 1.56, "percent_on_the_guest": 27}, "lowest_empty_orbital": {"eV": 2.62, "percent_on_the_guest": 27}}, "-2": {"is_settled": false, "nearest_atoms_Å": {"N": [1.71], "Al": [2.3, 2.3]}, "largest_move_of_a_host_atom_Å": 1.52, "the_cell's_moment_μB": 0, "highest_filled_orbital": {"eV": 1.6, "percent_on_the_guest": 21}, "lowest_empty_orbital": {"eV": 3.62, "percent_on_the_guest": 2}}}}, "HSE06": {"moments_and_shares": "Hirshfeld's and Voronoi's, in our DFT code", "by_charge": {"+4": {"is_settled": false, "nearest_atoms_Å": {"N": [1.71, 1.71, 1.76, 1.83]}, "largest_move_of_a_host_atom_Å": 2.15, "the_cell's_moment_μB": 0, "highest_filled_orbital": {"eV": -0.07, "percent_on_the_guest": 0}, "lowest_empty_orbital": {"eV": 4.11, "percent_on_the_guest": 2}}, "+3": {"is_settled": false, "nearest_atoms_Å": {"N": [1.76, 1.83]}, "largest_move_of_a_host_atom_Å": 2.05, "the_cell's_moment_μB": 1, "moment_on_the_guest_μB": 0.03, "highest_filled_orbital": {"eV": 2.9, "percent_on_the_guest": 2}, "lowest_empty_orbital": {"eV": 4.17, "percent_on_the_guest": 1}}, "-1": {"is_settled": false, "nearest_atoms_Å": {"N": [1.76], "Al": [2.4, 2.49, 2.78]}, "largest_move_of_a_host_atom_Å": 1.11, "the_cell's_moment_μB": 1, "moment_on_the_guest_μB": 0.38, "highest_filled_orbital": {"eV": 1.89, "percent_on_the_guest": 36}, "lowest_empty_orbital": {"eV": 3.4, "percent_on_the_guest": 35}}, "-2": {"is_settled": false, "nearest_atoms_Å": {"N": [1.72], "Al": [2.3, 2.31, 2.5]}, "largest_move_of_a_host_atom_Å": 1.53, "the_cell's_moment_μB": 0, "highest_filled_orbital": {"eV": 1.87, "percent_on_the_guest": 32}, "lowest_empty_orbital": {"eV": 4.39, "percent_on_the_guest": 6}}}}, "DD-RSH-CAM": {"moments_and_shares": "Hirshfeld's and Voronoi's, in our DFT code", "by_charge": {"+4": {"is_settled": false, "nearest_atoms_Å": {"N": [1.71, 1.75, 1.83]}, "largest_move_of_a_host_atom_Å": 2.15, "the_cell's_moment_μB": 0, "highest_filled_orbital": {"eV": -0.06, "percent_on_the_guest": 0}, "lowest_empty_orbital": {"eV": 4.82, "percent_on_the_guest": 2}}, "+3": {"is_settled": false, "nearest_atoms_Å": {"N": [1.76, 1.82]}, "largest_move_of_a_host_atom_Å": 2.05, "the_cell's_moment_μB": 1, "moment_on_the_guest_μB": 0.03, "highest_filled_orbital": {"eV": 3.08, "percent_on_the_guest": 2}, "lowest_empty_orbital": {"eV": 4.82, "percent_on_the_guest": 1}}, "-1": {"is_settled": false, "nearest_atoms_Å": {"N": [1.75], "Al": [2.41, 2.5, 2.78]}, "largest_move_of_a_host_atom_Å": 1.12, "the_cell's_moment_μB": 1, "moment_on_the_guest_μB": 0.38, "highest_filled_orbital": {"eV": 2.06, "percent_on_the_guest": 38}, "lowest_empty_orbital": {"eV": 4.14, "percent_on_the_guest": 35}}, "-2": {"is_settled": false, "nearest_atoms_Å": {"N": [1.71], "Al": [2.31, 2.31, 2.5]}, "largest_move_of_a_host_atom_Å": 1.53, "the_cell's_moment_μB": 0, "highest_filled_orbital": {"eV": 2.06, "percent_on_the_guest": 33}, "lowest_empty_orbital": {"eV": 5.05, "percent_on_the_guest": 5}}}}}, "structure": {"host": {"relaxed_in": "r²SCAN", "relaxed_by": "our DFT code", "cell": {"a": 11.845, "b": 3.271, "c": 5.736, "beta": 118.34}, "sites": [["Y", "2a", 0, 0, 0], ["Al", "2a", 0.2359, 0, 0.8852], ["Al", "2a", 0.4979, 0, 0.4855], ["Al", "2a", 0.7508, 0, 0.414], ["N", "2a", 0.053, 0, 0.6809], ["N", "2a", 0.3036, 0, 0.2896], ["N", "2a", 0.5731, 0, 0.2669], ["N", "2a", 0.7878, 0, 0.784]], "starting_structure": "an ordered model of a disordered alloy, made by putting other elements into a structure from the Materials Project or the Crystallography Open Database and relaxing it with the learned potential PET-OMat"}, "defect_in_r²SCAN": {"supercell_vectors_Å": [[0.0, -9.812, 0.0], [9.133, 0.0, 5.029], [-8.634, -4.906, 5.067]], "the_16_nearest_atoms_from_the_guest_by_charge_Å": {"+4, not settled": [["N", -0.72, -1.36, 0.73], ["N", -0.69, 1.37, 0.74], ["N", 0.27, 0.01, -1.73], ["N", 1.67, 0.0, 0.75], ["Al", 2.17, 0.01, -1.32], ["Al", 1.17, 1.74, 1.63], ["Al", 1.22, -1.72, 1.66], ["Y", -2.92, -0.01, 0.61], ["Al", -1.38, -1.66, 2.43], ["Al", -1.39, 1.67, 2.43], ["Y", -1.25, -3.12, -0.49], ["Al", 0.15, -1.63, -2.99], ["Y", -1.25, 3.13, -0.49], ["Al", 0.14, 1.64, -2.99], ["N", -2.03, 0.0, 2.96], ["N", -3.23, 0.01, -1.63]], "+3, not settled": [["N", -0.65, -1.38, 0.74], ["N", -0.65, 1.38, 0.74], ["N", 0.22, 0.0, -1.74], ["N", 1.68, 0.0, 0.71], ["Al", 2.12, 0.0, -1.34], ["Al", 1.15, 1.74, 1.63], ["Al", 1.16, -1.73, 1.63], ["Y", -2.87, 0.0, 0.59], ["Al", -1.45, -1.67, 2.4], ["Al", -1.45, 1.68, 2.39], ["Al", 0.07, 1.63, -2.99], ["Al", 0.07, -1.63, -2.99], ["Y", -1.34, -3.11, -0.47], ["Y", -1.34, 3.11, -0.47], ["N", -2.08, 0.0, 2.94], ["N", -3.3, 0.0, -1.65]], "-1, not settled": [["N", -1.13, 0.84, -1.06], ["Al", -1.79, -1.54, 0.3], ["Al", 2.23, 0.44, 1.0], ["Al", -1.73, 2.15, 0.16], ["N", 1.75, -1.22, 1.79], ["Al", -0.41, 0.49, -2.76], ["Y", 2.33, -1.16, -1.64], ["Y", -0.17, -1.2, 2.85], ["N", 1.63, 2.14, 1.66], ["N", -1.07, -3.0, -0.72], ["N", 0.46, -1.2, -3.04], ["N", 3.25, 0.4, -0.51], ["N", -2.31, -1.34, 2.11], ["Y", 2.39, 1.93, -1.72], ["Y", -0.13, 1.99, 2.96], ["N", -2.17, 2.03, 2.03]], "-2, not settled": [["N", 1.54, 0.0, -0.75], ["Al", -1.11, 1.94, 0.54], ["Al", -1.11, -1.94, 0.54], ["Al", 0.5, 0.0, -2.43], ["Al", 2.59, -0.01, 0.84], ["Y", -2.46, 0.0, -1.55], ["N", -2.74, -1.75, -0.32], ["N", -2.74, 1.75, -0.32], ["N", 2.25, 1.63, 1.76], ["N", 2.25, -1.65, 1.76], ["N", -1.6, 1.72, 2.38], ["N", -1.6, -1.73, 2.38], ["N", 0.1, 3.35, -0.15], ["N", 0.1, -3.36, -0.15], ["Y", 0.51, 1.58, 3.11], ["Y", 0.51, -1.59, 3.11]]}}}, "notes": {"on all the methods": ["Charges from +4 to −2 were calculated, in a supercell of 72 atoms whose images lie 9.8 Å apart. There, at one mean-value k-point, away from Γ, VASP relaxed 99 defect structures with PBEsol, and then, with r²SCAN, the best at each charge that the defect held. A relaxation stops, often at its first step in the second functional, once it is predicted to gain under 4 meV more in the first or 8 meV in the second (16 after its first step), and that gain is counted. One that runs out of steps may have up to 50 meV left. The size correction (after Kumagai and Oba) uses a static permittivity of 9.7 to 11.6 by axis.", "At a charge of +2 and −2 at least one starting structure didn't settle, or moved atoms too far out for this cell, and is left out. That near the conduction-band bottom, and at so high a charge, (−1/−2) may not lie in the gap at all, given the error of the correction for the cell's size.", "Only its likeliest places were calculated, so a lower one may have been missed.", "A guest that takes a host atom's site, and leaves that atom between the others, can count as this defect too, but the search often misses such forms. The values aren't compared with those of the two as separate defects, which may cost less.", "At a charge of −2 it has in effect taken one N's site in the first supercell, so the atom without a site is the host's.", "At a charge of +3 and +4 it has pushed one Y so far that it may have taken that atom's site, and left that atom as the interstitial. The two may then cost less apart.", "Only the nearest neighbours are listed, so longer bonds may be left out.", "Every value leaves out spin–orbit coupling, which in r²SCAN hardly changes the host's gap.", "The host was relaxed with its symmetry kept. On a coarser k-mesh that both codes took, VASP's gap with the supercell's PAW files differs from our DFT code's in HSE06 by −0.021 eV (−0.6%), and in DD-RSH-CAM by −0.032 eV (−0.8%).", "DD-RSH-CAM's share of exact exchange comes from the electronic permittivity in r²SCAN, and wasn't made self-consistent. Fitted to the screening in the random-phase approximation on r²SCAN's bands, its inverse range is 1.39 Å⁻¹.", "The search can miss a lower structure. In the quickest 59 settled defects of a random sample, twelve further random starting structures at each charge that they held lowered the least energy at some Fermi level by over 0.1 eV in 8, in r²SCAN's first supercell, and by up to 1.3 eV (26% of that gap). This record's search had no such random structures.", "To scale any error here, 0.1 eV is 2.7% of this crystal's gap in HSE06. The tests and other runs of ours that the methods' notes cite mostly used earlier builds of the programs."], "on r²SCAN": ["The band edges are HSE06's, by our DFT code, 3.7 eV apart, with the top placed by VASP. Aligned by the mean electrostatic potential, HSE06's valence-band top lies 0.67 eV below r²SCAN's, and its conduction-band bottom 0.05 eV above r²SCAN's, whose gap is 2.99 eV with the supercell's settings. Unless it is said below, a deep level stays put while those edges move, so its depth changes by that edge's shift.", "The defect's levels aren't settled, since at a charge of −2 a rearrangement reached the far half of the cell. Started from the same rearrangement, the perfect supercell gains nothing that matters in PBEsol, so the rearrangement is the defect's own, and reaches too far for this cell.", "The study goes on without counting those runs of the defect, so none of the numbers below is settled. It takes more than one electron at once (negative U), and there the charge +2 lies 0.86 eV higher, +1 lies 0.61 eV higher and 0 lies 0.07 eV higher. (−1/−2) lies 3.51 eV above the valence-band top and 0.20 eV below the conduction-band bottom.", "At a charge of +3, with one unpaired electron and 64% of the atoms' spin on one Y, it has 4 N at 1.69 to 1.83 Å, and one Y atom has moved 2.0 Å away from it. At a charge of +4, it has 4 N at 1.70 to 1.83 Å, and one Y atom has moved 2.1 Å away from it. At a charge of −1, with one unpaired electron and 34% of the atoms' spin on one Si, it has 1 N at 1.76 Å, and 2 Al atoms have moved 1.1 Å off their sites. At a charge of −2, it has 1 N at 1.71 Å, and one N atom has moved 1.5 Å away from it.", "Where the energy is below zero, the defect would form until it had moved the Fermi level. These energies put the crystal 276 meV per atom above its competing phases of other formulas, so it is taken as level with them, which narrows the chemical potentials' range or fixes them.", "Its luminescence isn't settled, since its levels aren't, so these numbers are only for information. The atoms then move, by 1.8 amu^½ Å in mass-weighted distance, and give 0.71 eV to phonons, so the emission peaks at 1.77 eV. Of that relaxation, 0.23 eV is the correction for the cell's size, mostly for the ions' polarisation beyond it. The motion and its forces are only those within the cell. By the forces that set off that motion, the phonons' mean energy is 63 meV, and so the Huang–Rhys factor is 11. That makes the band 0.50 eV wide at half its height in the cold, and 0.54 eV at 300 K. The two states' parabolas cross 1.1 eV up, which is the classical barrier to capture without light. Any error in HSE06's gap passes into these energies.", "These further numbers aren't settled. Another state at a charge of −2 isn't counted, since a rearrangement reached the far half of the cell. If it is counted, then by r²SCAN's own states, at +4, +3, +2, +1, 0, −1 and −2, (+3/−2) lies 0.96 eV below the conduction-band bottom.", "The chemical potentials rest on energies at 0 K in r²SCAN, by our DFT code, of the elements, the host and any competing phases, each relaxed within its symmetry and searched for lower magnetic states in small cells. Those phases were picked from lists of known and predicted crystals by earlier calculations and learned potentials' estimates, so one may have been missed. Unmeasured cells that seem to be only the host with a little of the guest weren't counted.", "The potentials depend on a compound of which our lists have no measured structure. If it isn't really so stable, the defect would usually cost less."], "on HSE06": ["The defect's levels aren't settled, since at a charge of −2 a rearrangement reached the far half of the cell. Started from the same rearrangement, the perfect supercell gains nothing that matters in PBEsol, so the rearrangement is the defect's own, and reaches too far for this cell. The study goes on without counting those runs of the defect, so none of the numbers below is settled.", "Our DFT code then relaxed the perfect cell and nine of the defect's structures in HSE06, on the same lattice. The perfect cell's atoms moved by up to 0.01 Å, which gained 0.02 eV, and the defect's structures were given the same moves beforehand. The valence-band top and the gap of 3.73 eV are HSE06's by our DFT code for the crystal's own cell, whose atoms were relaxed likewise, but on a k-mesh and with its symmetry kept. That widened the gap by 0.02 eV.", "At each structure's end our DFT code searched for a lower electronic state, with the net spin free. The atoms were held in that search, so it can miss a state that is lower only once they have moved. For the states that count it found none more than 0.03 eV lower.", "It takes more than one electron at once (negative U), and there the charge +2 lies 0.78 eV higher, +1 lies 0.61 eV higher and 0 lies 0.09 eV higher. (−1/−2) lies 3.46 eV above the valence-band top and 0.27 eV below the conduction-band bottom.", "At a charge of +3, with one unpaired electron and 41% of the atoms' spin on one Y, it has 4 N at 1.70 to 1.83 Å, and one Y atom has moved 2.1 Å away from it. At a charge of +4, it has 4 N at 1.71 to 1.83 Å, and one Y atom has moved 2.2 Å away from it. At a charge of −1, with one unpaired electron and 38% of the atoms' spin on one Si, it has 1 N at 1.76 Å, and 2 Al atoms have moved 1.1 Å off their sites. At a charge of −2, it has 1 N at 1.72 Å, and one N atom has moved 1.5 Å away from it.", "The defect's own relaxation in HSE06 gained 0.02 eV at +4, 0.02 eV at +3, 0.01 eV at +2, 0.01 eV at +1, 0.03 eV at 0, 0.03 eV at −1 and 0.01 eV at −2.", "Its luminescence isn't settled, since its levels aren't, so these numbers are only for information. The atoms then move, by 1.8 amu^½ Å in mass-weighted distance, and give 0.69 eV to phonons, so the emission peaks at 1.78 eV. Of that relaxation, 0.24 eV is the correction for the cell's size, mostly for the ions' polarisation beyond it. The motion and its forces are only those within the cell. By the forces that set off that motion, the phonons' mean energy is 62 meV, and so the Huang–Rhys factor is 11. That makes the band 0.49 eV wide at half its height in the cold, and 0.54 eV at 300 K. The two states' parabolas cross 1.1 eV up, which is the classical barrier to capture without light. Any error in HSE06's gap passes into these energies.", "These further numbers aren't settled. Another state at a charge of −2 isn't counted, since a rearrangement reached the far half of the cell before the hybrid's own relaxation. If it is counted, then by HSE06's own states, at +4, +3, +2, +1, 0, −1 and −2, (+3/−2) lies 1.01 eV below the conduction-band bottom."], "on DD-RSH-CAM": ["The defect's levels aren't settled, since at a charge of −2 a rearrangement reached the far half of the cell. Started from the same rearrangement, the perfect supercell gains nothing that matters in PBEsol, so the rearrangement is the defect's own, and reaches too far for this cell. The study goes on without counting those runs of the defect, so none of the numbers below is settled.", "Our DFT code then relaxed the perfect cell and nine of the defect's structures in DD-RSH-CAM, on the same lattice. The perfect cell's atoms moved by up to 0.01 Å, which gained 0.03 eV, and the defect's structures were given the same moves beforehand. The valence-band top and the gap of 4.26 eV are DD-RSH-CAM's by our DFT code for the crystal's own cell, whose atoms were relaxed likewise, but on a k-mesh and with its symmetry kept. That widened the gap by 0.04 eV. DD-RSH-CAM's share of exact exchange falls from 100% at short range to 20% at long range, which is the inverse of the crystal's electronic permittivity, and is half way between at 0.3 Å.", "At each structure's end our DFT code searched for a lower electronic state, with the net spin free. The atoms were held in that search, so it can miss a state that is lower only once they have moved. For the states that count it found none more than 0.03 eV lower.", "It takes more than one electron at once (negative U), and there the charge +2 lies 0.77 eV higher, +1 lies 0.64 eV higher and 0 lies 0.10 eV higher. (−1/−2) lies 4.06 eV above the valence-band top and 0.20 eV below the conduction-band bottom.", "That puts (+4/+3) 1.23 eV, (+3/−1) 0.94 eV and (−1/−2) 0.20 eV below HSE06's conduction-band bottom.", "At a charge of +3, with one unpaired electron and 41% of the atoms' spin on one Y, it has 4 N at 1.70 to 1.82 Å, and one Y atom has moved 2.1 Å away from it. At a charge of +4, it has 4 N at 1.70 to 1.83 Å, and one Y atom has moved 2.2 Å away from it. At a charge of −1, with one unpaired electron and 38% of the atoms' spin on one Si, it has 1 N at 1.75 Å, and 2 Al atoms have moved 1.1 Å off their sites. At a charge of −2, it has 1 N at 1.71 Å, and one N atom has moved 1.5 Å away from it.", "The defect's own relaxation in DD-RSH-CAM gained 0.03 eV at +4, 0.03 eV at +3, 0.04 eV at +2, 0.04 eV at +1, 0.06 eV at 0, 0.05 eV at −1 and 0.02 eV at −2.", "Its luminescence isn't settled, since its levels aren't, so these numbers are only for information. The atoms then move, by 1.8 amu^½ Å in mass-weighted distance, and give 0.73 eV to phonons, so the emission peaks at 2.21 eV. Of that relaxation, 0.25 eV is the correction for the cell's size, mostly for the ions' polarisation beyond it. The motion and its forces are only those within the cell. By the forces that set off that motion, the phonons' mean energy is 63 meV, and so the Huang–Rhys factor is 12. That makes the band 0.50 eV wide at half its height in the cold, and 0.55 eV at 300 K. The two states' parabolas cross 1.7 eV up, which is the classical barrier to capture without light. Any error in DD-RSH-CAM's gap passes into these energies.", "These further numbers aren't settled. Another state at a charge of −2 isn't counted, since a rearrangement reached the far half of the cell before the hybrid's own relaxation. If it is counted, then by DD-RSH-CAM's own states, at +4, +3, +2, +1, 0, −1 and −2, (+3/−2) lies 1.10 eV below the conduction-band bottom."]}, "run_times": ["HSE06 single point, with a search for lower states, in our DFT code, 2 runs (72 to 73 atoms): 111 to 175 s each on 8 vCPUs (AMD EPYC, Intel Xeon).", "HSE06 relaxation, with a search for lower states, in our DFT code, 10 runs (72 to 73 atoms): 117 to 903 s each on 8 vCPUs (AMD EPYC, Intel Xeon).", "HSE06 band edges of the host in our DFT code (8 atoms): 15 s on 16 vCPUs (AMD EPYC).", "HSE06 relaxation of the host's own cell in our DFT code (8 atoms): 34 s on 8 vCPUs (AMD EPYC).", "HSE06 band edges of the host in our DFT code (8 atoms): 35 s on 8 vCPUs (Intel Xeon).", "DD-RSH-CAM single point, with a search for lower states, in our DFT code, 2 runs (72 to 73 atoms): 261 to 345 s each on 8 vCPUs (AMD EPYC, Intel Xeon).", "DD-RSH-CAM relaxation, with a search for lower states, in our DFT code, 10 runs (72 to 73 atoms): 179 to 3,247 s each on 8 vCPUs (AMD EPYC, Intel Xeon).", "DD-RSH-CAM band edges of the host in our DFT code (8 atoms): 25 s on 16 vCPUs (AMD EPYC).", "DD-RSH-CAM relaxation of the host's own cell in our DFT code (8 atoms): 42 s on 8 vCPUs (AMD EPYC).", "DD-RSH-CAM band edges of the host in our DFT code (8 atoms): 39 s on 8 vCPUs (AMD EPYC)."]}